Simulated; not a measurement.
{"property": "adsorption energy", "adsorbate": "O2", "adsorbate_name": "oxygen", "adsorbate_formula": "O2", "surface": "Co(0001), with a full layer of H in fcc hollows", "series": ["Adsorption of oxidants on Co(0001), with a full layer of H in fcc hollows, changing the oxidant"], "definition": "The energy of the slab with one adsorbate, less those of the relaxed clean slab and the free adsorbate, so that a negative one means binding. It has no zero-point, thermal or spin–orbit term.", "method": "Plane-wave PAW DFT, with a dipole correction and Gaussian smearing of 0.2 eV, extrapolated to none. r²SCAN+rVV10 relaxed the slabs at a cutoff of 570 eV with a shifted 2×2 mesh, and their energies are single points with a shifted 3×3 mesh. rev-vdW-DF2 and vdW-DF2 each relaxed the lowest structure and its references again, with no search of its own (so a looser form may be lower in it) and with the slab scaled to its own lattice, at 510 eV (570 for vdW-DF2). The free adsorbate is in a box, at Γ with 0.01 eV of smearing. The DFT code's cutoffs are the middle of a smooth edge, and its single points have its search for lower electronic states. Its runs with the adsorbate are spin-polarised, with a free moment.", "slab": "The slab was cut from the bulk crystal, with 4 atomic layers. The lowest 2 are held at the bulk's places. Its cell has 64 Co and 16 H, and one adsorbate on one side, which is 1.19 per nm².", "search": "The learned potential PET-MAD with D3 and another learned potential proposed poses from 208 starts and 24 further moves. DFT took a few steps in 11 trials, and went on to relax 6. The search was for the whole molecule, and didn't look for its reactions, whose products may lie much lower. Starts were put in contact, so a barrier may lie between the gas and a structure here.", "known_errors": "This sort of face wasn't checked against measurements. On others r²SCAN+rVV10 mostly bound small adsorbates too strongly, with mean errors of 23% for atoms, radicals and CO on bare metals, 31% for other molecules there and 41% on bare conducting compounds. Against the RPA on its own structures, on Cu, Ru, Mo and TiN, r²SCAN+rVV10 bound molecules more strongly by 0.42 eV on average (44%, in 38 cases), and atoms and radicals by 0.45 eV (12%, in 17). rev-vdW-DF2 did so by 21% and 13%. In 70 random cases, two searches that were at least as thorough as this one differed by over 0.05 eV in five (by up to 1.2 eV, or about 50%), and in a sixth only one of them found a minimum with the molecule whole. So a lower structure is missed in a few per cent or more. In 25 cases, 1.3 to 2 times the area moved the energy by 0.02 eV on average (1%), and 0.19 at most. On ten metallic faces two more held layers moved CO's and O's energies by 0.06 eV on average (2%), and by 0.13 at most.", "adsorption_energy_eV": {"r²SCAN+rVV10": -0.13, "rev-vdW-DF2": -0.11, "vdW-DF2": -0.13}, "agreement": "The 3 functionals agree on the sign. They span 0.02 eV, or 15% of r²SCAN+rVV10's value.", "lower_product_from_another_start": {"about": "So in r²SCAN+rVV10 the whole adsorbate is at best metastable. The barrier to this wasn't calculated and may be high, and other products may lie lower.", "binding": "It has become HO2 (with H from the slab, bonded to the surface's Co). Within the slab 3 Co–H bonds opened.", "energy_from_the_same_zero_eV": {"r²SCAN+rVV10": -1.18, "rev-vdW-DF2": -1.02, "vdW-DF2": null}, "why_null": {"vdW-DF2": "It didn't keep this form in that functional. It is split into OH (with H from the slab, with no bond to the surface) and O (bonded to the surface's Co). Within the adsorbate 1 O–O bond opened. Within the slab 3 Co–H bonds opened. Its two O are still only 1.61 Å apart, as in a strained peroxide."}}, "in_r²SCAN+rVV10": {"geometry": {"about": "A bond here is a distance within 0.4 Å of the sum of two covalent radii, or 0.3 Å with H.", "binding": "No atom of it is within bonding distance of the surface, and it has no ordinary hydrogen bond.", "pair_that_comes_nearest_to_a_bond_ang": {"adsorbate O to surface Co": 3.56}, "height_of_its_lowest_O_over_the_outermost_Co_ang": 3.53, "its_most_changed_bonds_free_and_adsorbed_ang": {"O–O": [[1.205, 1.207]]}, "largest_move_in_the_slab_but_for_H_ang": {"Co": 0.01}, "shortest_distance_to_its_periodic_images_ang": 8.77}, "parts_of_the_energy_eV": {"straining_the_slab": 0.0, "straining_the_adsorbate": 0.0, "joining_the_two_in_those_shapes": -0.12}, "rVV10's_term_within_the_whole_eV": -0.09, "bader_charges_e": {"net_on_the_adsorbate's_atoms": -0.02}, "dipole_of_the_free_adsorbate_debye": 0.0, "work_function_clean_and_covered_eV": [4.83, 4.85], "d_band_centre_of_the_clean_site_from_the_fermi_level_eV": {"Co": -2.04}, "moments_muB": {"free_adsorbate": 2.0, "clean_slab": 113.7, "slab_with_the_adsorbate": 115.67, "of_which_on_the_adsorbate_by_hirshfeld": 1.98, "sum_of_the_slab's_atoms'_sizes_clean_and_covered": [113.7, 113.7]}, "vibrations": {"about": "Harmonic and unscaled. The slab is fixed. Modes against the surface are rough, and those under 100 cm⁻¹ aren't listed.", "free_per_cm": [1627], "adsorbed_per_cm": [1595], "change_of_zero_point_energy_on_adsorption_eV": 0.01}, "other_relaxed_structures": [{"binding": "1 of its O is bonded to 1 Co of the surface; 1 of its O is bonded to 2 Co of the surface. Within the slab 3 Co–H bonds formed.", "closest_bonds": ["adsorbate O to surface Co (which had 3 H among its neighbours), 1.88 Å", "adsorbate O to surface Co (which had 3 H among its neighbours), 1.99 Å"], "energy_from_the_same_zero_eV": -0.01}, {"binding": "2 of its O are each bonded to 1 Co of the surface. Within the slab 1 Co–H bond formed.", "closest_bonds": ["adsorbate O to surface Co (which had 3 H among its neighbours), 1.89 Å", "adsorbate O to surface Co (which had 3 H among its neighbours), 1.90 Å"], "energy_from_the_same_zero_eV": 0.08}], "structure": {"about": "In Å, from the slab's nearest atom, with z along the outward normal.", "cell_ang": [[9.853, 0.0, 0.0], [-4.927, 8.533, 0.0], [0.0, 0.0, 24.0]], "adsorbate": ["O -1.30 -0.51 2.68", "O -0.32 -1.22 2.62"], "nearest_atoms_of_the_slab": ["H 0.00 0.00 0.00", "H -1.23 -2.13 0.00", "H -2.46 0.00 0.02", "H 1.24 -2.14 0.02", "Co 0.00 -1.43 -0.92", "H -1.23 2.13 0.02", "Co -1.24 0.71 -0.91", "Co -2.47 -1.42 -0.91", "H -3.69 -2.14 0.02", "H 2.46 0.00 0.02"]}}, "as_the_other_functionals_relaxed_it": {"rev-vdW-DF2": {"lattice_longer_by_percent": 0.4, "distance_from_its_O_to_Co_ang": 3.58}, "vdW-DF2": {"lattice_longer_by_percent": 3.6, "distance_from_its_O_to_Co_ang": 3.56}}, "orbital_levels_from_the_vacuum_eV": {"about": "An empty level within 1.2 eV of the vacuum is left out.", "r²SCAN+rVV10": {"free_adsorbate": {"highest_filled": -7.38, "lowest_empty": -3.94}}}, "runs_below": "They are those on the slab with its adsorbate, and any that ran out of memory. The references' had like inputs, and are left out with their warnings. The first steps were stopped after six on purpose, which the DFT code can call a failure.", "run_times": ["relaxations with a learned potential, and not DFT (82 atoms): 10 s on one shared H100.", "search for poses with the learned potential PET-MAD-S 1.6.0 and D3 (82 atoms): 633 s on 16 vCPUs (AMD EPYC).", "r²SCAN+rVV10 first steps from several poses in the DFT code, 3 runs (82 atoms): 1,117 to 1,894 s each on 8 vCPUs (AMD EPYC, Intel Xeon).", "r²SCAN+rVV10 relaxation, 4 runs (82 atoms): 258 to 607 s each on 8 vCPUs (AMD EPYC, Intel Xeon).", "r²SCAN+rVV10 forces at displaced structures, for vibrations, in the DFT code (82 atoms): 2,212 s on 8 vCPUs (Intel Xeon).", "r²SCAN+rVV10 single point, 6 runs (82 atoms): 417 to 666 s each on 16 vCPUs (AMD EPYC, Intel Xeon).", "rev-vdW-DF2 relaxation, 2 runs (82 atoms): 213 to 288 s each on 8 vCPUs (AMD EPYC, Intel Xeon).", "rev-vdW-DF2 single point, 2 runs (82 atoms): 204 to 319 s each on 16 vCPUs (AMD EPYC, Intel Xeon).", "vdW-DF2 relaxation, 2 runs (82 atoms): 523 to 642 s each on 8 vCPUs (AMD EPYC, Intel Xeon).", "vdW-DF2 single point, 2 runs (82 atoms): 233 to 252 s each on 16 vCPUs (AMD EPYC)."]}